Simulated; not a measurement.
{"fragment": "cyclo[C(CH3)CH2CH2CH2CH]", "formula": "C6H10", "face": "Al₃Sc(111)", "about": "Part of a network of reactions for the thermal atomic layer deposition of Al3Sc on itself. The slab was cut from the crystal at rev-vdW-DF2's lattice (a = 4.094 Å), and is 7.3 Å thick, with its lowest 50% of atoms held and Al and Sc outermost. In rev-vdW-DF2 it had the lowest surface energy of 9 endings of 5 low-index faces that aren't polar, each in its smallest cell, at chemical potentials midway between those of the film's equilibria with its two neighbouring solids. In rev-vdW-DF2's tests of this slab with Cl, CO and an adatom, a finer k-mesh than the energies' moved an energy of adsorption by up to 0.03 eV (2.3%), a wider cell (where the site was the same) by 0.04 eV (2.8%), and more held layers by 0.11 eV (7.6%), where the percentages are of those energies' mean size.", "method": "Plane-wave PAW DFT. rev-vdW-DF2 made the structures and vibrations, from starts that learned potentials proposed, and r²SCAN+rVV10, optB88-vdW and RPBE are single points on those structures. optB88-vdW is close kin to rev-vdW-DF2, so their agreement shows little, and RPBE has no dispersion, so it binds large fragments too weakly. A star marks what is adsorbed. Each fragment is alone in its cell on a clean face, where a film that grows is crowded and rough. Energies are electronic, with no zero-point energy unless they say so. The slab is Al48Sc16, with its lowest 32 atoms held, in a cell of 1.16 nm² by 25 Å, with a dipole correction. Its k-mesh is 2×2 shifted for structures and 3×3 shifted for energies, which are extrapolated from a Gaussian smearing of 0.2 eV. Each energy had a search for lower electronic states. rev-vdW-DF2's also tested for a magnet, and the other methods have spin only where it found one. Free molecules and solids were relaxed in rev-vdW-DF2 too, in cells and meshes of their own, and each method has one cutoff for them and the slab. Atoms count as bonded within 1.22 times the sum of their covalent radii plus 0.1 Å, and hollows of different stacking aren't told apart. Wavenumbers are with the slab held still, so by the reduced mass the stretch of a bond to one of its atoms is too low, by up to about half where that atom is much the lighter.", "search": "The learned potential PET-MAD relaxed 112 starts, which were made by docking it at random sites. It then tried 96 changes to the lowest. Another learned potential relaxed 144 more starts. DFT relaxed 5 of the proposed structures.", "known_errors": ["Against 9 binding energies of H, O and small molecules on Ru, Rh and Ir, derived from measurements, the mean absolute error was 0.33 eV (29% of the mean size) in rev-vdW-DF2, 0.49 (43%) in r²SCAN+rVV10, 0.33 (29%) in optB88-vdW and 0.29 (25%) in RPBE. In rev-vdW-DF2, all of them were too strong. RPBE's error is mostly that of NH₃ and two alkanes, which it binds too weakly or not at all. In rev-vdW-DF2, 7 differences between them of over 0.2 eV (0.61 on average) were 25% off, and 100% had the right sign. So rev-vdW-DF2 missed our pass mark (0.2 eV and 25%, with differences under 50% off and 85% right in sign). Trends between faces are barely tested. No measured case had a halogen, a precursor or a large ligand, or was on Mo or a compound.", "A random 75 early fragments were searched again, about three times as hard and from another seed. In rev-vdW-DF2 that found a state over 0.1 eV lower (3% of a mean formation energy) in 6 of them, by at most 0.8 eV. The larger ones among them had had about 50 to 65 starts on PET-MAD, where later ones have 112."], "adsorption_energy_eV": {"reaction": "cyclo[C(CH3)CH2CH2CH2CH](g) → cyclo[C(CH3)CH2CH2CH2CH]*", "rev-vdW-DF2": -0.66, "r²SCAN+rVV10": -0.68, "optB88-vdW": -0.73, "RPBE": 0.19, "range": "0.92 eV, 163% of their mean size (0.07 eV without RPBE)", "signs": "differ, but only by RPBE's"}, "formation_energy_eV": {"reaction": "6 CH4(g) → cyclo[C(CH3)CH2CH2CH2CH]* + 7 H2(g)", "rev-vdW-DF2": 4.59, "r²SCAN+rVV10": 5.27, "optB88-vdW": 4.51, "RPBE": 6.16, "range": "1.65 eV, 32% of their mean size (0.76 eV without RPBE)", "signs": "agree"}, "desorption": {"about": "Whole, by detailed balance with an ideal gas, assuming that every collision sticks with no barrier, on 15 sites a nm². It may react sooner. The adsorbate's atoms vibrate harmonically on a rigid slab, with imaginary modes and those under 50 cm⁻¹ raised to that, which understates the entropy of what is loosely bound.", "°C": [200, 300, 400], "rev-vdW-DF2_zero_point_change_on_adsorbing_eV": 0.01, "free_energy_of_adsorption_at_10_Pa_eV": {"rev-vdW-DF2": [0.59, 0.84, 1.09], "r²SCAN+rVV10": [0.57, 0.82, 1.07], "optB88-vdW": [0.52, 0.77, 1.01]}, "log10_rate_constant_per_s": {"rev-vdW-DF2": [10.2, 11.3, 12.0], "r²SCAN+rVV10": [10.0, 11.1, 11.9], "optB88-vdW": [9.5, 10.6, 11.5], "range": [0.7, 0.7, 0.5]}, "unbound_at_this_structure_or_too_weakly_bound_for_a_rate_in": ["RPBE"]}, "in_rev-vdW-DF2": {"bonded": "no bond to the slab", "bonds_to_the_slab_Å": "none, and the nearest contact is 2.93 Å", "own_bonds_Å": {"C1–C5": 1.49, "C5–C6": 1.35, "C6–C8": 1.51, "C8–C11": 1.54, "C5–C14": 1.51, "C11–C14": 1.54}, "bader_charge_e": -0.11, "bader_charges_e": {"C1": 0.01, "C5": -0.06, "C6": -0.14, "C8": 0.04, "C11": 0.03, "C14": 0.03}, "work_function_eV": {"clean": 4.43, "with_it": 3.91}, "largest_move_of_a_slab_atom_Å": 0.14, "wavenumbers_cm-1": "32 45 48 71 114 118 183 219 259 318 424 564 626 780 795 845 868 892 916 967 993 1010 1043 1108 1130 1186 1206 1238 1270 1276 1314 1355 1413 1415 1421 1425 1436 1604 2891 2897 2909 2910 2937 2941 2947 2999 3002 3062", "poses_and_their_eV_above_it_on_the_structures_mesh": [["no bond to the slab", 0.0], ["no bond to the slab", 0.02]], "structure_Å": "C1 0.00 0.00 3.29; H2 0.46 0.92 2.91; H3 -0.94 -0.17 2.75; H4 -0.28 0.17 4.35; C5 0.92 -1.17 3.22; C6 2.25 -1.16 2.99; H7 2.83 -0.26 2.77; C8 2.90 -2.47 3.39; H9 3.68 -2.82 2.70; H10 3.40 -2.33 4.37; C11 1.70 -3.44 3.50; H12 1.60 -3.99 2.55; H13 1.83 -4.19 4.30; C14 0.47 -2.53 3.71; H15 0.20 -2.44 4.78; H16 -0.43 -2.90 3.20"}, "run_times": ["a search for a fragment's poses with the learned potential PET-MAD (80 atoms): 527 s on 16 vCPUs (AMD EPYC).", "relaxations with a learned potential, and not DFT (80 atoms): 8 s on one shared H100.", "rev-vdW-DF2 relaxation of a slab, 6 runs (64 to 80 atoms): 17 to 338 s each on 16 vCPUs (AMD EPYC, Intel Xeon).", "rev-vdW-DF2 single point on a slab, with a search for lower electronic states, 3 runs (64 to 80 atoms): 14 to 215 s each on 16 vCPUs (AMD EPYC).", "r²SCAN+rVV10 single point on a slab, with a search for lower electronic states, 2 runs (64 to 80 atoms): 59 to 144 s each on 16 vCPUs (AMD EPYC).", "optB88-vdW single point on a slab, with a search for lower electronic states, 2 runs (64 to 80 atoms): 23 to 50 s each on 16 vCPUs (AMD EPYC).", "RPBE single point on a slab, with a search for lower electronic states, 2 runs (64 to 80 atoms): 12 to 34 s each on 16 vCPUs (AMD EPYC).", "rev-vdW-DF2 force constants of an adsorbate by finite differences in the DFT code, 3 runs (80 atoms): 351 to 413 s each on 16 vCPUs (AMD EPYC, Intel Xeon)."]}